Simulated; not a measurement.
{"film": "amorphous Ga–Zn oxide (Ga:Zn = 1:1)", "defect": "one H in an oxygen vacancy", "method": "Plane-wave PAW DFT in VASP 6.6.1, with the potentials In_d, Ga_d_GW, Zn, O and H, at 450 eV, in a periodic amorphous cell of about 72 metal atoms, made self-consistent at the one k-point (¼, ¼, ¼). Each run begins with a rough one in PBEsol, which in a charged cell gives a BRMIX warning, as it starts from neutral atoms. Every run is a single point at a structure that r²SCAN relaxed in our DFT code, in a cell that a learned potential had quenched. A defect's structure is a minimum from a search about one site. It needn't be the lowest there, nor its charge the stable one. The cell has one defect for about 100 O, and a uniform background cancels any charge. Its O are matched to the perfect film's by the least movement, which also names any vacant site, and a distance from the defect is from the nearest of that site and its H. r²SCAN and LAK are meta-GGAs, and HSE06 is a screened hybrid. A quadrupole coupling, as NMR sees it, is C_Q = eQV_zz/h, where V_zz is the largest principal value in size of the electric field gradient at the nucleus, with the atoms at rest and no spin. η is that tensor's asymmetry, from 0 to 1, and near 1 the sign of C_Q means little. Q is 2.85783 for ²H, −25.58 for ¹⁷O, 772 for ¹¹⁵In, 107 for ⁷¹Ga and 122 for ⁶⁷Zn, in mb (Pyykkö, Mol. Phys. 116, 1328, 2018), the last good to 8%. The cores are frozen, so their polarisation is left out. The atoms described are any H, any hydroxyl's O, the nearest metal to any H on metal and, where electrons are trapped, the nearby metal or pair of metals whose spheres gain most s electrons in r²SCAN. Beside an H, those must also match the metals that hold the electrons in our DFT code. If that leaves no O or no metal, the most changed one is added, which is that within 4 Å whose 1s level the defect moves most, up or down. In, Ga and Zn count as bonded to O within 2.65, 2.35 and 2.5 Å, and to H within 2.45, 2.2 and 2.25, and H to O within 1.3.", "film's_making": "The film is modelled by 8 cubic, periodic and stoichiometric cells of 162 atoms, with no surface and no hydrogen of their own. A learned potential cooled each from a melt, at 10 K/ps from 1,900 to 700 K, at no pressure. r²SCAN relaxed the cells to zero pressure, though a cube keeps a shear stress of about 1 GPa, and aged them: it put a vacancy (neutral, and +2) or a proton at each O, or a hydride beside each metal atom, relaxed, undid that and relaxed again, and kept any form that was over 0.04 eV lower with no O–O or metal–metal bond. A wider search can still find lower ones. A sputtered or ALD film isn't made so, and its structure may differ.", "known_errors": "Against PySCF's r²SCAN with all electrons in 11 small molecules, the gradients at In, Ga and Zn were on average 10 to 12% too small with the usual potentials, and 2 to 4% with semicore ones, which free the next s and p shells. With either they were about 4% too small at O, and 3% too large at H. In four cells of amorphous InGaZnO₄, semicore potentials raised In's by 10%, Ga's by 9% and Zn's by 4%. No value here is corrected for that. In five defects' cells with the usual potentials, a cutoff of 600 eV or four k-points moved an element's in r²SCAN by under 1% on average. No larger cell was tried, and no second code has repeated a film.", "lab_check": "Against seven measured couplings of Zn, Ga and O in crystalline oxides and hydroxides, r²SCAN's median miss was 20%, which misses our bar of 15%, LAK's 20% and HSE06's 18%. r²SCAN's were 20 to 26% too small at three Ga, 43% at the one Zn, and up to 17% too large at three O. With semicore potentials, which we tried afterwards, its median miss was 18%. We found none at In or H, or in a film.", "series": "Quadrupole couplings: single H atoms in oxygen vacancies in amorphous Ga–Zn oxide (Ga:Zn = 1:1)", "cell": {"name": "cell 4, site 72", "atoms_with_no_defect": "Ga36 Zn36 O90", "side_Å": 12.64, "film's_density_g/cm³": 5.17}, "charge": "+1", "hydrogen_is": "H on metal", "metals_about_the_vacant_site_in_the_perfect_film": "Ga2Zn", "atoms_within_4_Å_of_the_defect_or_described_below,_by_their_numbers_in_this_cell,_xyz_in_Å": "the vacant site: 0.17 0.17 -0.32; H 161: 0.00 0.00 0.00; Ga 19: 1.37 -0.52 0.78; Ga 13: -1.43 0.95 -0.85; O 120: -0.05 1.02 -2.16; Zn 62: -1.23 -1.00 1.54; O 98: -2.35 0.34 0.63; O 110: 0.56 -0.73 2.43; O 124: 2.57 0.84 0.90; O 142: 1.98 -2.02 0.02; Zn 39: 1.29 2.35 -1.80; O 138: -0.69 -2.85 0.98; O 128: 1.06 3.24 -0.10; O 130: -2.49 0.14 -2.25; Ga 1: -0.97 0.13 -3.46; O 73: -1.86 2.76 -1.04; Zn 42: 0.70 -3.32 -0.50; Zn 68: 1.92 2.63 1.50; O 145: 0.63 2.25 2.94; Ga 15: 3.86 0.94 -0.39; O 106: 3.18 1.99 -1.80; Ga 9: 0.99 0.59 3.65; O 159: -0.22 -3.34 -2.16", "nuclei": [{"nucleus": "²H of atom 161", "is": "an H on metal", "neighbours_(and_how_many_O_each_metal_has)": "Ga at 1.66 Å (3 O), Ga at 1.92 Å (4 O), Zn at 2.21 Å (4 O); nearest O at 2.39 and 2.45 Å", "C_Q_MHz": {"r²SCAN": 0.076, "LAK": 0.08, "HSE06": 0.08}, "η": {"r²SCAN": 0.14, "LAK": 0.14, "HSE06": 0.14}}, {"nucleus": "¹⁷O of atom 128", "is": "the most changed O within 4 Å", "neighbours_(and_how_many_O_each_metal_has)": "Ga at 1.81 Å (4 O), Zn at 1.91 Å (4 O), Zn at 1.93 Å (4 O)", "from_the_defect_Å": 3.2, "in_the_perfect_film": "Ga at 1.84 Å (4 O), Zn at 1.98 Å (4 O), Zn at 2.02 Å (4 O), Zn at 2.32 Å (5 O)", "moved_from_there_Å": 0.27, "in_the_perfect_film_in_r²SCAN": {"C_Q_MHz": 3.71, "η": 0.57}, "C_Q_MHz": {"r²SCAN": 5.22, "LAK": 4.79, "HSE06": 5.42}, "η": {"r²SCAN": 0.25, "LAK": 0.28, "HSE06": 0.27}}, {"nucleus": "⁷¹Ga of atom 19", "is": "the nearest metal to an H on metal", "neighbours": "O at 1.78, 1.82 and 1.85 Å; H at 1.66 Å; nearest metal Zn at 2.75 Å", "from_the_defect_Å": 1.66, "in_the_perfect_film": "O at 1.78, 1.83, 1.84 and 1.89 Å; nearest metal Zn at 2.81 Å", "moved_from_there_Å": 0.11, "in_the_perfect_film_in_r²SCAN": {"C_Q_MHz": 18.0, "η": 0.93}, "C_Q_MHz": {"r²SCAN": 15.5, "LAK": 15.7, "HSE06": 16.6}, "η": {"r²SCAN": 0.94, "LAK": 0.93, "HSE06": 0.92}}], "other_atoms_within_4_Å": {"columns": "the atom (and its neighbours), its distance from the defect in Å, C_Q in MHz in the perfect film in r²SCAN, the same here in r²SCAN, LAK and HSE06, and η here in r²SCAN", "rows": ["Ga 13 (4 O and 1 H, was 4 O) 1.86 -10.2 -21.9 -22.2 -23.2 0.52", "O 120 (Ga2Zn) 2.03 -4.47 5.08 4.75 5.23 0.46", "Zn 62 (4 O and 1 H, was 4 O) 2.21 19.2 17.6 17.9 17.7 0.78", "O 98 (Ga2Zn) 2.45 4.62 5.17 4.80 5.38 0.32", "O 110 (Ga2Zn) 2.60 3.91 3.50 3.16 3.69 0.83", "O 124 (Ga2Zn) 2.78 3.71 3.99 3.69 4.20 0.56", "O 142 (GaZn2) 2.83 3.80 3.91 -3.50 4.17 0.95", "Zn 39 (4 O) 2.85 -19.8 10.9 11.0 11.0 0.87", "O 138 (GaZn3) 3.09 1.70 2.09 2.03 2.13 0.62", "O 130 (Ga2Zn2) 3.28 3.00 -2.48 -2.37 -2.52 0.60", "Ga 1 (4 O) 3.34 19.1 30.7 30.8 31.7 0.52", "O 73 (Ga3) 3.37 5.08 5.38 5.09 5.52 0.25", "Zn 42 (4 O) 3.43 -34.3 -29.4 -29.7 -30.2 0.86", "Zn 68 (4 O) 3.52 15.6 -17.2 -17.4 -17.9 0.61", "O 145 (Ga2Zn) 3.75 5.80 5.61 5.23 5.82 0.80", "Ga 15 (4 O) 3.77 -18.6 -15.7 -15.7 -16.5 0.90", "O 106 (Ga2Zn2) 3.82 2.75 2.04 1.83 2.16 0.91", "Ga 9 (4 O) 3.83 9.5 9.4 9.4 9.9 0.87", "O 159 (GaZn2) 3.99 5.11 5.06 4.55 5.29 0.53"]}, "run_times": ["r²SCAN ground state, with core levels and field gradients, in VASP, 2 runs (162 atoms): 352 to 618 s each on 16 vCPUs (AMD EPYC).", "LAK ground state, with core levels and field gradients, in VASP (162 atoms): 441 s on 16 vCPUs (AMD EPYC).", "HSE06 ground state, with core levels and field gradients, in VASP (162 atoms): 3,244 s on 16 vCPUs (AMD EPYC)."]}